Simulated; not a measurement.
{"formula": "La2Sc2As2O", "space_group": "I4/mmm", "property": "relaxed structure and formation energy", "method": {"name": "r²SCAN", "program": "dft", "known_error": "On compounds other than oxides and halides in our tests, it missed measured formation enthalpies by 0.06 eV per atom and volumes by 1.6% on average. Its competing phases and elements may have used any of our builds. Put on one zero, their energies agreed within 0.13 meV per atom in nine of ten, but about one magnetic run in fifty ended in another state."}, "notes": ["A learned potential took the relaxation's first steps, and DFT finished it. No distortion of lower symmetry was looked for, except any that an order of spins or orbitals brings, so the crystal may be unstable against one.", "The hull is built from a list of measured and predicted phases of these elements, in the same method. Most of those were relaxed by a learned potential and then loosely by DFT, which in a few left the potential's cell as it was.", "In our tests the cohesive energies of 22 transition metals missed by 0.4 eV per atom on average, and a compound carries its elements' errors in proportion.", "The states at the Fermi level are averaged over about 0.1 eV.", "Our list of phases has no other structure of this formula, so none was compared."], "structure": {"cell": {"a": 4.295, "c": 16.099}, "sites": [["La", "4e", 0, 0, 0.1745], ["Sc", "4c", 0, 0.5, 0], ["As", "4e", 0, 0, 0.3779], ["O", "2a", 0, 0, 0]], "relaxed_in": "r²SCAN", "before_relaxation": {"source": "a guess, made by putting other elements into another crystal's structure, and relaxing or resizing it with learned potentials", "space_group": "I4/mmm", "cell": {"a": 4.279, "c": 15.928}, "sites": [["La", "4e", 0, 0, 0.1761], ["Sc", "4c", 0, 0.5, 0], ["As", "4e", 0, 0, 0.3796], ["O", "2a", 0, 0, 0]]}}, "values": {"formation_energy_eV_per_atom": -1.938, "energy_above_hull_meV_per_atom": 31, "cohesive_energy_eV_per_atom": 5.44, "band_gap_eV": 0.0, "states_at_fermi_level_per_eV_per_atom": 0.69, "unenhanced_sommerfeld_coefficient_mJ_per_K2_per_mol_of_atoms": 1.64, "density_g_per_cm3": 5.97, "volume_Å3_per_atom": 21.22, "magnetic_order": "none", "dimensions_of_bonding": 3, "is_polar": false, "nearest_neighbours_Å": {"Sc–O": 2.15, "La–O": 2.81, "Sc–As": 2.91}, "neighbours": {"La": "1 O at 2.81 Å, 5 As (4 at 3.15 and 1 at 3.27 Å), 4 Sc at 3.54 Å and 4 La at 3.89 Å [LaOAs₅ octahedron, angles 74 to 106°]", "Sc": "2 O at 2.15 Å (180° apart), 4 As at 2.91 Å, 4 Sc at 3.04 Å and 4 La at 3.54 Å [ScO₂As₄ octahedron, angles 85 to 95°]", "As": "4 Sc at 2.91 Å and 5 La (4 at 3.15 and 1 at 3.27 Å)", "O": "4 Sc at 2.15 Å and 2 La at 2.81 Å"}, "lowest_mixture_of_other_formulas": [{"formula": "LaAs", "space_group": "Fm-3m", "share_of_atoms": 0.571, "formation_energy_eV_per_atom": -1.838, "structure_is_from": "the Materials Project"}, {"formula": "Sc2O3", "space_group": "Ia-3", "share_of_atoms": 0.238, "formation_energy_eV_per_atom": -3.857, "structure_is_from": "the Materials Project"}, {"formula": "Sc", "share_of_atoms": 0.191}], "energy_above_that_mixture_meV_per_atom": 31}, "notes_on_the_results": {"notes": ["Through its 5 As and 1 O, La shares faces with 4 Sc, edges with 8 La, and corners with 5 La (La–O/As–La 149 to 180°) and 12 Sc. Through its 4 As and 2 O, Sc shares faces with 4 La and 4 Sc, edges with 2 Sc, and corners with 12 La and 2 Sc (Sc–O–Sc 180°).", "The formation energy is relative to double hcp La, hcp Sc (ferromagnetic in r²SCAN, unlike the real metal; the moments lower that metal by about 40 meV per Sc atom), black As (not its usual form) and O₂ molecules.", "The relaxed crystal is itself among the listed phases, one built by analogy with a form of La₂Sc₂Ge₂O.", "No lower state came from starting with parallel or opposed spins. The relaxation ended with a net 0.19 μB in its cell of 7 atoms, which counts as only a trace, so the final run had no spin."]}, "run_times": {"relaxation_and_ground_state": ["The learned potential PET-MAD, first guess at the structure, which DFT may not use (7 atoms): 11 s on 4 vCPUs (Intel Xeon).", "r²SCAN single point, 11 runs: from 7 s (7 atoms, 243 k-points, light settings) to 26 s (14 atoms, 128 k-points, spin-polarised, light settings) on 4 vCPUs (AMD EPYC), summing to 2.5 min.", "r²SCAN single point, 2 runs (14 atoms, spin-polarised, light settings): 11 s (128 k-points) and 34 s (144 k-points) on 16 vCPUs (AMD EPYC).", "r²SCAN relaxation, 2 runs (7 atoms, 243 k-points, spin-polarised): 14 s (5 steps) and 15 s (6 steps) on 16 vCPUs (AMD EPYC).", "r²SCAN single point with band energies (7 atoms, 400 k-points, bands at 157 k-points): 18 s on 4 vCPUs (AMD EPYC).", "Together these used 31 vCPU-minutes."]}}